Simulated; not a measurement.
{"formula": "Ge(SO4)2", "space_group": "C2/c", "property": "electronic permittivity and Born charges", "method": {"name": "HSE06 perturbation theory, with the ions held, on the structure from r²SCAN+rVV10", "program": "dft", "known_error": "In our tests of HSE06 on 19 crystals without moments, the electronic permittivity was typically 2% from the measured one, and at worst 35% too low."}, "notes": ["The indices and the reflectance, at normal incidence, hold well below the gap and above the vibrations, and the polarisability is by Clausius and Mossotti's relation. A single permittivity is a mean over directions, and the single index and the reflectance follow from the mean electronic permittivity. The principal indices are listed lowest first, and the birefringence is their spread.", "Tensors have x along a and y in the plane of a and b, and a Born tensor is that of the atom at its site's listed position, with a row for each direction of the field. An element's sites are numbered in the structure's order.", "The structure's stability wasn't tested in HSE06.", "The remaining notes are on the crystal's structure and ground state.", "The gap in r²SCAN+rVV10 is typically 20 to 30% too narrow, by our tests."], "structure": {"cell": {"a": 12.419, "b": 6.694, "c": 8.568, "beta": 127.56}, "sites": [["Ge", "4e", 0, 0.0124, 0.25], ["S", "8f", 0.0892, 0.2385, 0.5446], ["O", "8f", 0.0532, 0.2194, 0.1474], ["O", "8f", 0.0869, 0.1871, 0.7147], ["O", "8f", 0.1536, 0.0632, 0.511], ["O", "8f", 0.1535, 0.4249, 0.5804]], "relaxed_in": "r²SCAN+rVV10", "starting_structure": "a calculated one from the Alexandria database"}, "values": {"electronic_permittivity": 2.44, "refractive_index": 1.56, "principal_refractive_indices": [1.489, 1.562, 1.634], "birefringence": 0.146, "reflectance_below_the_gap": 0.048, "electronic_polarisability_Å3_per_formula_unit": 10.9, "electronic_permittivity_tensor": [[2.37, 0, -0.21], [0, 2.44, 0], [-0.21, 0, 2.52]], "born_charges_e": [{"site": "Ge", "mean": 3.66, "tensor": [[3.48, 0, -0.91], [0, 3.42, 0], [-1.42, 0, 4.07]]}, {"site": "S", "mean": 3.33, "tensor": [[3.01, 0.18, -0.9], [0.47, 3.26, -0.13], [-0.49, 0.74, 3.71]]}, {"site": "O1", "mean": -1.27, "tensor": [[-0.94, -0.05, 0.03], [-0.08, -1.05, 0.26], [-0.06, 0.45, -1.82]]}, {"site": "O2", "mean": -1.59, "tensor": [[-1.82, -0.7, 1.06], [-0.7, -1.25, 0.5], [1.01, 0.37, -1.7]]}, {"site": "O3", "mean": -1.28, "tensor": [[-1.11, 0.38, 0.24], [0.25, -1.32, -0.32], [0.29, -0.58, -1.42]]}, {"site": "O4", "mean": -1.02, "tensor": [[-0.89, -0.31, 0.02], [-0.32, -1.36, -0.1], [-0.05, -0.26, -0.81]]}]}, "ground_state": {"method": "r²SCAN+rVV10", "program": "dft", "energy_above_hull_meV_per_atom": 67, "magnetic_order": "none"}, "notes_on_the_results": {"notes": ["The remaining notes are on the crystal's structure and ground state.", "The crystal lies 67 meV per atom above another structure of this formula, one from our own calculations in space group P-3, whose strongest bonds, judged by their lengths, form layers."]}, "run_times": {"this_property": ["HSE06 single point (22 atoms, 16 k-points): 13 s on 16 vCPUs (AMD EPYC).", "HSE06 DFPT permittivity and Born charges with their ground state (22 atoms, 16 k-points): 5.6 min on 16 vCPUs (AMD EPYC).", "Together these used 93 vCPU-minutes."]}}